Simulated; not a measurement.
{"formula": "KMo3O9", "space_group": "C2/m", "property": "relaxed structure and formation energy", "method": {"name": "r²SCAN+U (U = 2.7 eV on Mo)", "program": "dft", "known_error": "On oxides and halides with a U in our tests, it missed measured formation enthalpies by 0.03 eV per atom and volumes by 1% on average. Its competing phases and elements may have used any of our builds. Put on one zero, their energies agreed within 0.13 meV per atom in nine of ten, but about one magnetic run in fifty ended in another state."}, "notes": ["A learned potential took the relaxation's first steps, and DFT finished it. No distortion of lower symmetry was looked for, except any that an order of spins or orbitals brings, so the crystal may be unstable against one.", "The hull is built from a list of measured and predicted phases of these elements, in the same method. Most of those were relaxed by a learned potential and then loosely by DFT, which in a few left the potential's cell as it was.", "The energies of the metals with a U, and of O₂, F₂ and Cl₂, each have a shift that is fitted to measured formation enthalpies.", "A label such as Mo1 counts that element's sites, in the structure's order.", "The formation energy is relative to bcc K, Mo's fitted energy and O₂'s fitted energy.", "r²SCAN+U can choose the wrong magnetic order, or give one to a crystal that really has none."], "caution": "Some of these results are doubtful; see the notes after them.", "structure": {"cell": {"a": 14.634, "b": 7.666, "c": 6.409, "beta": 92.4}, "sites": [["K", "4i", 0.1909, 0, 0.8391], ["Mo", "4i", 0.3768, 0, 0.3616], ["Mo", "8j", 0.0604, 0.2399, 0.2665], ["O", "4g", 0, 0.2442, 0], ["O", "4i", 0.0374, 0, 0.2942], ["O", "4i", 0.2763, 0, 0.4856], ["O", "4i", 0.3481, 0, 0.102], ["O", "4i", 0.4609, 0, 0.6943], ["O", "8j", 0.0826, 0.2634, 0.5861], ["O", "8j", 0.1702, 0.2348, 0.1993]], "relaxed_in": "r²SCAN+U (U = 2.7 eV on Mo)", "before_relaxation": {"source": "a measured one from the Crystallography Open Database", "space_group": "C2/m", "cell": {"a": 14.299, "b": 7.737, "c": 6.394, "beta": 92.62}, "sites": [["K", "4i", 0.183, 0, 0.8351], ["Mo", "4i", 0.377, 0, 0.3594], ["Mo", "8j", 0.0601, 0.2396, 0.269], ["O", "4g", 0, 0.2415, 0], ["O", "4i", 0.0401, 0, 0.2951], ["O", "4i", 0.2739, 0, 0.4824], ["O", "4i", 0.3473, 0, 0.0967], ["O", "4i", 0.4615, 0, 0.6897], ["O", "8j", 0.0835, 0.2622, 0.5911], ["O", "8j", 0.1726, 0.2412, 0.2037]]}}, "values": {"formation_energy_eV_per_atom": -2.004, "energy_above_hull_meV_per_atom": 20, "band_gap_eV": 0.84, "gap_is_direct": false, "least_direct_gap_eV": 0.86, "density_g_per_cm3": 4.35, "volume_Å3_per_atom": 13.81, "magnetic_order": "antiferromagnetic", "kind_of_order_is_decided_in_this_method": true, "net_moment_μB_per_formula_unit": 0.0, "dimensions_of_bonding": 3, "is_polar": false, "nearest_neighbours_Å": {"Mo–O": 1.68, "K–O": 2.63}, "neighbours": {"K": "9 O (8 at 2.63 to 3.00 and 1 at 3.41 Å) [2 more O at 3.55 Å]", "Mo1": "6 O (2 at 1.70, 2 at 1.93 and 2 at 2.42 Å, the nearest two 106° apart) [MoO₆ octahedron, uneven bonds, angles 70 to 106°]", "Mo2": "6 O (5 at 1.68 to 2.07 and 1 at 2.34 Å) [MoO₆ octahedron, uneven bonds, angles 73 to 102°]", "O1": "2 Mo at 1.89 Å (178° apart)", "O2": "2 Mo at 1.88 Å (156° apart) and 1 K at 3.41 Å", "O3 and O4": "1 Mo at 1.70 Å and 1 K at 2.63 to 2.80 Å", "O5": "4 Mo (2 at 2.04 and 2 at 2.42 Å, the nearest two 157° apart)", "O6": "3 Mo (1 at 1.93, 1 at 2.07 and 1 at 2.34 Å, the nearest two 107° apart) and 1 K at 3.00 Å", "O7": "1 Mo at 1.68 Å and 2 K at 2.89 and 2.95 Å"}, "shortest_distances_of_other_pairs_Å": {"Mo–Mo": 3.21, "K–Mo": 3.87}, "lowest_mixture_of_other_formulas": [{"formula": "K2Mo7O20", "space_group": "Pbcm", "share_of_atoms": 0.558, "formation_energy_eV_per_atom": -2.032, "structure_is_from": "the Materials Project"}, {"formula": "K2Mo3O10", "space_group": "C2/c", "share_of_atoms": 0.288, "formation_energy_eV_per_atom": -2.076, "structure_is_from": "the Materials Project"}, {"formula": "MoO3", "space_group": "P2_1/c", "share_of_atoms": 0.154, "formation_energy_eV_per_atom": -1.901, "structure_is_from": "the Materials Project"}], "energy_above_that_mixture_meV_per_atom": 20}, "measured": ["Measured at an unlisted temperature: a = 14.299 Å, b = 7.737 Å, c = 6.394 Å and β = 92.62° (Zeitschrift für Naturforschung B 32, 365, 1977; COD 7221173). The relaxed volume is 1.7% larger. In the measured cell, the relaxed fractional coordinates put every atom within 0.12 Å of its measured place.", "Measured: volume 13.59 Å³/atom (diffraction)."], "notes_on_the_results": {"notes": ["Through its 6 O, Mo1 shares edges with 5 Mo. Through its 6 O, Mo2 shares edges with 3 Mo, and corners with 3 Mo (Mo–O–Mo 156 to 178°). That count leaves out K.", "The MoO₃ in the mixture lies 29 meV per atom below a measured form, which is in space group Pnma (COD 9014987).", "Another structure of this formula, one built by analogy in space group Cc, lies 4 meV per atom below the crystal, which counts as a tie, and has nearly the same volume.", "Occupations of the d shells' natural orbitals, out of 1 for each spin, with U = 2.7 eV on Mo: Mo1, 0.43, 0.42, 0.39, 0.38 × 2 in both spins; Mo2, majority 0.67, 0.42, 0.38, 0.37, 0.36 and minority 0.41, 0.36, 0.35 × 2, 0.31.", "The band gap is indirect, from the zone-boundary point k = (0.5, 0.5, 0) to the zone-boundary point k = (0.5, 0.5, −0.5). The least direct gap lies at the zone-boundary point k = (0.5, 0.5, 0). Here k is in the reciprocal axes of the conventional cell.", "Where a spin is spread over several atoms, as here, the gap in r²SCAN+U was mostly from a tenth to nearly all of HSE06's in our tests."]}, "run_times": {"relaxation_and_ground_state": ["The learned potential PET-MAD, first guess at the structure, which DFT may not use (26 atoms): 11 s on 4 vCPUs (Intel Xeon).", "r²SCAN+U single point, 2 runs (26 atoms, 30 k-points, spin-polarised): 16 to 29 s each on 16 vCPUs.", "r²SCAN+U search for the lowest filling of the orbitals (26 atoms, 9 k-points, spin-polarised, light settings): 3.5 min on 4 vCPUs (AMD EPYC).", "r²SCAN+U relaxation, 3 runs (26 atoms): from 14 s (30 k-points, 8 steps) to 50 s (48 k-points, spin-polarised, 6 steps) on 16 vCPUs, summing to 99 s.", "r²SCAN+U single point, 3 runs (26 atoms, 16 k-points, light settings): from 8 s to 16 s (spin-polarised) on 4 vCPUs (AMD EPYC), summing to 39 s.", "r²SCAN+U single point, 5 runs: from 10 s (26 atoms, 16 k-points, spin-polarised, light settings) to 83 s (26 atoms, 120 k-points, spin-polarised) on 16 vCPUs (AMD EPYC), summing to 2.7 min.", "r²SCAN+U single point with band energies, 2 runs (26 atoms, 120 k-points, spin-polarised): 47 s (bands at 52 k-points) and 62 s (bands at 118 k-points) on 16 vCPUs (AMD EPYC).", "Together these used 2.1 vCPU-hours."]}}